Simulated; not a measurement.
{"formula": "CaScF5", "space_group": "C2/c", "property": "large polarons", "method": {"name": "r²SCAN, by Fröhlich's model and Feynman's solution of it, from the band masses, the Born charges and the vibrations at Γ", "program": "dft", "known_error": "In our tests on six simple semiconductors and halides, the electrons' coupling lay within 20% of the value that follows from measurements in five (listed by Devreese, arXiv:cond-mat/0004497) and was half of it in CuCl (whose measured phonon we took from memory), and holes, edges of d or f bands and compounds of Pb, Bi or Po weren't tested."}, "notes": ["Masses are in electron masses, at the polar phonons' energy from each band edge, and α is the Fröhlich coupling. The model leaves out short-range forces, which can trap a carrier whatever its α.", "Here k is in the reciprocal vectors of the cell that is given.", "The remaining notes are on the crystal's structure and ground state.", "The gap of a halide in r²SCAN is typically 25 to 35% too narrow, by our tests."], "caution": "Some of these results are doubtful; see the notes after them.", "structure": {"cell": {"a": 9.204, "b": 6.637, "c": 7.815, "beta": 115.09}, "sites": [["Ca", "4e", 0, 0.4581, 0.25], ["Sc", "4a", 0, 0, 0], ["F", "4e", 0, 0.0909, 0.25], ["F", "8f", 0.0122, 0.3008, 0.9672], ["F", "8f", 0.236, 0.0239, 0.6225]], "relaxed_in": "r²SCAN", "starting_structure": "a calculated one from the Alexandria database"}, "values": {"electron_frohlich_coupling": null, "electron_polaron_binding_meV": null, "electron_polaron_mass_m_e": null, "hole_frohlich_coupling": 14.0, "hole_polaron_binding_meV": null, "hole_polaron_mass_m_e": null, "mean_longitudinal_polar_phonon_meV": 54}, "ground_state": {"method": "r²SCAN", "program": "dft", "energy_above_hull_meV_per_atom": 35, "magnetic_order": "none"}, "notes_on_the_results": {"notes": ["ε∞ is 2.11 and ε₀ is 7.93, and 1/ε∞ − 1/ε₀, as a mean over directions, is 0.346. The longitudinal polar modes that screen most lie between 26 and 81 meV. One mean stands for them only roughly.", "Electrons, at the zone-boundary point k = (0.5, 0.5, 0): the conductivity mass is 11, and α uses ⟨√m⟩² = 18. Summed over the polar modes, α is 22.87, and with a mean phonon of 56 meV the length √(ħ/2mω) is 2.0 Å. The polaron is bound by 3240 meV, and its mass is 330000. With the band's anisotropy, the coupling is taken to add to the polaron's mass as α = 35.70 would in a round band. By direction and band, the masses run from about 4.2 to 150 or more, so one mass stands for them only roughly. The polaron's binding and mass are unsure, since so strongly coupled a carrier may well trap itself and hop, which a large polaron's model doesn't describe. None of these numbers for the electrons counts as a value, since in r²SCAN another valley at Γ, or a flat stretch of the band, lies within 0.05 eV of their edge, and the model leaves that out.", "Holes, at Γ: the conductivity mass is 5.4, and α uses ⟨√m⟩² = 5.9. Summed over the polar modes, α is 14.01, and with a mean phonon of 54 meV the length √(ħ/2mω) is 3.5 Å. The polaron is bound by 1270 meV, and its mass is 4800. By direction and band, the masses run from about 3.4 to 14 or more, so one mass stands for them only roughly. The polaron's binding and mass count as no value, since so strongly coupled a carrier may well trap itself and hop, which a large polaron's model doesn't describe."]}, "run_times": {"this_property": ["r²SCAN DFPT Γ-point phonons, permittivity and Born charges with their ground state (14 atoms, 48 k-points, further k-points of its own for the field's response): 18 s on 16 vCPUs (AMD EPYC).", "r²SCAN single point with band energies, 2 runs (14 atoms, 48 k-points): 9 s (bands at 189 k-points) and 9 s (bands at 105 k-points) on 16 vCPUs.", "r²SCAN single point with band energies, 2 runs (14 atoms, 48 k-points, bands at 5 k-points): 5 to 8 s each on 4 vCPUs (AMD EPYC).", "Together these used 10 vCPU-minutes."]}}